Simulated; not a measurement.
{"formula": "Nb2Mo3", "space_group": "I4/mmm", "property": "optical response and colour of a metal", "method": {"name": "r²SCAN", "program": "dft", "known_error": "In our tests on 21 metals, its reflectance near 633 nm missed the measured one by 4 percentage points in the median, but by 19 to 28 in copper, TiN and AuAl₂, and in an earlier test by 38 in VN."}, "notes": ["The spectrum is that of independent particles, without local fields or spin–orbit coupling. The free electrons' damping isn't calculated, but taken as 0.1 eV. The transitions between bands are smeared by 0.1 eV, and their lifetimes, which would smooth peaks and dips, are left out.", "A reflectance is a flat surface's at normal incidence, and the colour is that of its mirror reflection in daylight. They and ε are means over polarisations. The film is free-standing and has that mean ε, and the sunlight is AM1.5G. The sphere is far smaller than the wavelength, and a value for a range is a mean over photon energy.", "The lowest plasmon is taken as the first energy at which ε₁ rises through zero with an ε₂ under 2, or under 5 if that zero is sharp. The strongest peak of energy loss can lie far higher. Over 8 eV ε₁ often grazes zero, so the plasmon can be many eV wide, and another zero could have counted. Its energy hasn't been tested against measurement."], "caution": "The crystal's structure or ground state is in some doubt; see the notes after the results.", "values": {"unscreened_plasma_energy_of_free_electrons_eV": 7.21, "least_unscreened_plasma_energy_over_polarisations_eV": 6.71, "polarisation_of_plasmon_and_onset": "none, as they are those of the mean ε", "lowest_plasmon_eV": 11.11, "interband_onset_eV": null, "reflectance_percent": {"450 nm": 61, "550 nm": 59, "633 nm": 61, "650 nm": 62}, "permittivity_at_633_nm": {"ε1": -3.2, "ε2": 29}, "interband_ε2": {"0.5 eV": 44, "0.75 eV": 64, "1 eV": 38, "1.25 eV": 33, "1.5 eV": 33, "2 eV": 28, "3 eV": 20, "5 eV": 20}, "plasmonic_quality_−ε1/ε2_at_633_nm": 0.11, "colour_CIELAB": {"L*": 82, "a*": 1, "b*": 0, "C*": 1}, "sunlight_absorbed_by_an_opaque_piece_percent": 33, "daylight_through_a_10_nm_film_percent": 15, "width_of_hyperbolic_range_eV": 0.0, "absorption_of_a_small_sphere_in_water_um2_per_um3": {"400 to 700 nm": 10, "700 to 1350 nm": 3.7}, "mean_interband_ε2_from_800_to_2500_nm": 43}, "structure": {"cell": {"a": 3.199, "c": 16.093}, "sites": [["Nb", "4e", 0, 0, 0.4006], ["Mo", "2a", 0, 0, 0], ["Mo", "4e", 0, 0, 0.2033]], "relaxed_in": "r²SCAN", "starting_structure": "a guess, made by putting other elements into another crystal's structure, and relaxing or resizing it with learned potentials"}, "ground_state": {"method": "r²SCAN", "program": "dft", "energy_above_hull_meV_per_atom": 0, "magnetic_order": "none"}, "notes_on_the_results": {"notes": ["The free electrons' plasma energy is 7.21 eV (7.5 across c and 6.7 along c). The mean ε₁ first rises through zero at 3.27 eV, but with an ε₂ of 19 that is too damped to count as a plasmon. The lowest zero that is sharp, or has little loss, is the plasmon at 11.11 eV.", "Up to 8 eV, the mean ε₂ of the transitions between bands has local peaks of 66 at 0.7 eV and 25 at 4.4 eV. It is already over 1 at 0.3 eV, the lowest energy that is looked at, so no onset is given. A clear window, in which it stays under 1 just above the plasmon, is looked for only where the plasmon lies under 5 eV.", "The absorption of a small sphere of it in water has no strong, clear peak between 0.5 and 5 eV, but rises to 23 μm² per μm³ by 5 eV. The sphere's plasmon needs ε₁ near −3.5 and a small ε₂.", "From 3.90 eV to 4.06 eV, ε₁ is negative for one polarisation and positive for another. But to count as hyperbolic it has to be larger in size than ε₂ in both, and no such range is 0.05 eV wide. Within that stretch it comes nearest at 4.00 eV, where ε is −0.12 + 22i across c and 0.72 + 22i along c.", "The remaining notes are on the crystal's structure and ground state.", "Learned potentials relaxed some other structures of this formula and put them higher, and DFT didn't calculate them, so one may still be lower."]}, "run_times": {"this_property": ["r²SCAN single point with independent-particle optics (5 atoms, 800 k-points, 51 empty bands): 2.3 min on 4 vCPUs (AMD EPYC)."]}}